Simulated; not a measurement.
{"formula": "BaMoON2", "space_group": "C222_1", "property": "electric field gradients and quadrupole couplings", "method": {"name": "r²SCAN", "program": "dft", "known_error": "In our tests on 74 crystals, 83 quadrupole couplings of various elements lay typically 10% from the measured ones, and within 25% four times in five, though small ones can be far off."}, "notes": ["The gradients are for atoms at rest. Vzz is the tensor's principal value of largest size. A coupling is the size of eQVzz/h, for the isotope's tabulated quadrupole moment Q (Stone, IAEA, INDC(NDS)-0833, 2021). A site's number counts its element's sites in the structure's order.", "The remaining notes are on the crystal's structure and ground state.", "The gap in r²SCAN is typically 20 to 30% too narrow, by our tests."], "caution": "Some of these results are doubtful; see the notes after them.", "values": {"sites": {"Ba1": {"Vzz_1e21_V_per_m2": -2.01, "asymmetry": 0.19, "isotope": "137Ba", "quadrupole_coupling_size_MHz": 11.5, "highest_NQR_line_MHz": 5.78}, "Ba2": {"Vzz_1e21_V_per_m2": -2.47, "asymmetry": 0.95, "isotope": "137Ba", "quadrupole_coupling_size_MHz": 14.1, "highest_NQR_line_MHz": 8.04}, "Mo1": {"Vzz_1e21_V_per_m2": 4.99, "asymmetry": 0.29, "isotope": "95Mo", "quadrupole_coupling_size_MHz": 2.65, "highest_NQR_line_MHz": 0.783}, "Mo2": {"Vzz_1e21_V_per_m2": -8.99, "asymmetry": 0.34, "isotope": "95Mo", "quadrupole_coupling_size_MHz": 4.78, "highest_NQR_line_MHz": 1.4}, "O1": {"Vzz_1e21_V_per_m2": -3.83, "asymmetry": 0.24, "isotope": "17O", "quadrupole_coupling_size_MHz": 2.37, "highest_NQR_line_MHz": 0.702}, "O2": {"Vzz_1e21_V_per_m2": 3.44, "asymmetry": 0.93, "isotope": "17O", "quadrupole_coupling_size_MHz": 2.13, "highest_NQR_line_MHz": 0.571}, "N1": {"Vzz_1e21_V_per_m2": 3.5, "asymmetry": 0.65, "Vzz_axis": "at 87° to its shortest bond (to Mo)", "isotope": "14N", "quadrupole_coupling_size_MHz": 1.73, "highest_NQR_line_MHz": 1.58}, "N2": {"Vzz_1e21_V_per_m2": 3.03, "asymmetry": 0.28, "Vzz_axis": "at 89° to its shortest bond (to Mo)", "isotope": "14N", "quadrupole_coupling_size_MHz": 1.5, "highest_NQR_line_MHz": 1.23}, "N3": {"Vzz_1e21_V_per_m2": 3.13, "asymmetry": 0.99, "isotope": "14N", "quadrupole_coupling_size_MHz": 1.55, "highest_NQR_line_MHz": 1.54}}}, "structure": {"cell": {"a": 5.992, "b": 10.04, "c": 14.326}, "sites": [["Ba", "4b", 0, 0.0014, 0.25], ["Ba", "8c", 0.0352, 0.3357, 0.396], ["Mo", "4a", 0.9272, 0, 0], ["Mo", "8c", 0.0476, 0.3251, 0.6452], ["O", "4b", 0, 0.5289, 0.25], ["O", "8c", 0.228, 0.2495, 0.7445], ["N", "8c", 0.0059, 0.1667, 0.581], ["N", "8c", 0.2416, 0.4214, 0.9179], ["N", "8c", 0.2457, 0.0904, 0.0817]], "relaxed_in": "r²SCAN", "starting_structure": "a guess, made by putting other elements into another crystal's structure, and relaxing or resizing it with learned potentials"}, "ground_state": {"method": "r²SCAN", "program": "dft", "energy_above_hull_meV_per_atom": 0, "magnetic_order": "none"}, "notes_on_the_results": {"notes": ["By Löwdin's projections, N1's p orbital along the axis of Vzz holds 1.26 electrons, and the two across it 1.40 each on average; N2's p orbital along the axis of Vzz holds 1.26 electrons, and the two across it 1.38 each on average; N3's p orbital along the axis of Vzz holds 1.24 electrons, and the two across it 1.36 each on average. These counts move charge from anions to cations, so they compare only between sites with like neighbours, and to about 0.03 electron. In our tests an imbalance of under 0.2 electron followed the gradient poorly.", "Where the asymmetry is near 1, Vzz's sign and axis say little."]}, "run_times": {"this_property": ["r²SCAN single point with electric field gradients (30 atoms, 96 k-points): 17 s on 16 vCPUs (AMD EPYC).", "r²SCAN single point (30 atoms, 96 k-points): 29 s on 16 vCPUs (AMD EPYC).", "Together these used 12 vCPU-minutes."]}}